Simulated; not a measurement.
{"formula": "YAl3(BO3)4", "space_group": "R32", "property": "sound speeds, the Debye temperature, and rough estimates of the thermal conductivity", "method": {"name": "Christoffel's equation for sound, starting from the crystal as relaxed in r²SCAN+D3", "program": "dft", "run_in": "r²SCAN+D3", "by_quantity": ["Debye temperature, longitudinal speed of sound, transverse speed of sound: r²SCAN+D3, from the elastic constants"], "in_general": "The elastic constants, from strained cells in the ground state's own method, give the speeds and the Debye temperature. Cahill's model gives the conductivity of a glass, and Slack's formula a rough one for the crystal, with no scattering calculated and the anharmonicity guessed from Poisson's ratio. In our test on 51 measured crystals, with r²SCAN's elastic constants, Slack's was typically off by a factor of 2.6, either way. The ground state's own program gives the stresses. Our own scripts fit the elastic constants to them, and apply the published formulas."}, "structure": {"cell": {"a": 9.271, "c": 7.196}, "sites": [["Y", "3a", 0, 0, 0], ["Al", "9d", 0.444, 0, 0], ["B", "3b", 0, 0, 0.5], ["B", "9e", 0.5572, 0, 0.5], ["O", "9e", 0.1488, 0, 0.5], ["O", "9e", 0.4087, 0, 0.5], ["O", "18f", 0.0334, 0.8162, 0.188]], "relaxed_in": "r²SCAN+D3", "starting_structure": "a calculated one from the Materials Project"}, "values": {"longitudinal_sound_speed_of_a_polycrystal_in_km/s": 9.39, "shear_sound_speed_of_a_polycrystal_in_km/s": 4.95, "Debye_mean_of_the_sound_speeds_in_km/s": 5.46, "highest_sound_speed_in_any_direction_in_km/s": 10.71, "lowest_sound_speed_in_any_direction_in_km/s": 3.99, "acoustic_impedance_of_a_polycrystal_in_MRayl": 35.4, "Debye_temperature_from_the_elastic_constants_in_K": 784, "least_lattice_thermal_conductivity_at_300_K_by_Cahill's_model_in_W/(m_K)": 1.65, "lattice_thermal_conductivity_at_300_K_by_Slack's_formula_in_W/(m_K)": 8.5}, "notes_on_the_results": {"notes": ["Sound, from the elastic constants by the DFT code's r²SCAN+D3: in a polycrystal 9.39 km/s lengthwise and 4.95 in shear, from a bulk modulus of 209 GPa, a shear modulus of 92.3 GPa and a density of 3.77 g/cm³. Its acoustic impedance is 35.4 MRayl.", "The three waves' speeds in km/s are 10.61, 5.65 and 3.99 along a; 8.62, 4.51 and 4.51 along c. Over all directions they range from 3.99 to 10.71.", "Debye temperature: 784 K, from a mean speed of 5.46 km/s, which is over the single crystal's directions and weights the slowest waves most.", "Cahill's model gives 1.65 W/(m K) at 300 K for the conductivity that its lattice would have as a glass, which is roughly the least that it could have.", "Slack's formula gives 8.5 W/(m K) at 300 K, for 20 atoms in the primitive cell and a Grüneisen parameter of 1.82, which is only guessed from Poisson's ratio, 0.31. No scattering of phonons was calculated."]}, "run_times": {"this_calculation": ["r²SCAN+D3 relaxation in a fixed cell for the elastic constants, 5 runs (20 atoms, 100 k-points): from 9 s (3 steps) to 35 s (7 steps) on 16 vCPUs (AMD EPYC), summing to 2.0 min."]}}